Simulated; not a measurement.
{"formula": "Mg4AgGa3", "space_group": "Pmma", "property": "electric field gradients and quadrupole couplings", "method": {"name": "r²SCAN", "program": "dft", "known_error": "In our tests on 74 crystals, 83 quadrupole couplings of various elements lay typically 10% from the measured ones, and within 25% four times in five, though small ones can be far off."}, "caution": "Some of these results are doubtful; see the notes after them.", "structure": {"cell": {"a": 9.592, "b": 6.282, "c": 4.884}, "sites": [["Mg", "4g", 0, 0.2499, 0], ["Mg", "4k", 0.25, 0.2496, 0.4088], ["Ag", "2c", 0, 0, 0.5], ["Ga", "2d", 0, 0.5, 0.5], ["Ga", "2e", 0.25, 0, 0.9017], ["Ga", "2f", 0.25, 0.5, 0.8997]], "relaxed_in": "r²SCAN", "starting_structure": "a calculated one from the Alexandria database"}, "values": {"sites": null}, "ground_state": {"method": "r²SCAN", "program": "dft", "energy_above_hull_meV_per_atom": 47, "magnetic_order": "none"}, "notes_on_the_results": {"notes": ["The gradients are for atoms at rest. Vzz is the tensor's principal value of largest size, in 10²¹ V/m², and η its asymmetry. C_Q is the size of eQVzz/h, for ⁶⁹Ga, which has spin 3/2 and Q = +171 mb (Stone, IAEA, INDC(NDS)-0833, 2021). A site's number counts its element's sites in the structure's order. None is given as a value, since a gradient at Ga didn't settle.", "At Ga1, Vzz = +1.91 towards a neighbouring Ga and η = 0.59, so ⁶⁹Ga has C_Q = 7.91 MHz and its NQR line at 4.18 MHz. A coarser mesh of k-points changes it by 20%.", "The gradient at Ga2 didn't settle, since its Vzz of about +1.97 changes by 0.52 on a coarser mesh of k-points.", "At Ga3, Vzz = −1.03 along c and η = 0.70, so ⁶⁹Ga has C_Q = 4.24 MHz and its NQR line at 2.29 MHz.", "By Löwdin's projections, Ga1's p orbital along the axis of Vzz holds 0.86 electrons, and the two across it 1.11 each on average; Ga3's p orbital along the axis of Vzz holds 1.00 electrons, and the two across it 0.92 each on average. These counts move charge from anions to cations, so they compare only between sites with like neighbours, and to about 0.03 electron. In our tests such counts followed large changes of a gradient, but not always those of about 10%.", "Vzz at other sites: Mg1 +0.33, Mg2 +0.22, Ag +2.24.", "At another element's site that isn't called unsure, a coarser mesh of k-points may change the gradient by up to a quarter, or by 0.04 × 10²¹ V/m² where it is small."]}, "run_times": {"this_property": ["r²SCAN single point with electric field gradients, 2 runs (16 atoms): 10 s (320 k-points) and 21 s (630 k-points) on 16 vCPUs (AMD EPYC).", "r²SCAN single point (16 atoms, 320 k-points): 17 s on 16 vCPUs (AMD EPYC).", "Together these used 13 vCPU-minutes."]}}